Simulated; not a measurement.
{"formula": "Li2CdGeS4", "space_group": "Pmn2_1", "property": "an insulator's quasiparticle gap, with spin–orbit coupling", "method": {"name": "G₀W₀ with spin–orbit coupling, starting from the crystal as relaxed in r²SCAN", "program": "dft", "run_in": "G₀W₀ with spin–orbit coupling", "as_run": ["G₀W₀ from r²SCAN, by the DFT code, on the structure that r²SCAN relaxed in the DFT code, with the screening's full dependence on frequency and without phonons. Each band edge is then moved as spin–orbit coupling moves it in r²SCAN."], "by_quantity": ["band gap, least direct gap: G₀W₀ from r²SCAN, plus r²SCAN's shift by spin–orbit coupling"], "in_general": "One step of many-body perturbation theory corrects the band edges, usually r²SCAN's. With elements beyond Ni, each then moves as spin–orbit coupling moves it in r²SCAN. Excitons and phonons are left out. On 23 heavy-atom crystals it missed measured gaps by 0.2 eV on average and 0.9 at worst, mostly too wide. Beyond those, CsF's was 0.8 too narrow. Copper's filled d levels make gaps about 1 eV too narrow, probably partly because our basis is incomplete. The DFT code calculates the quasiparticle levels, and r²SCAN's with and without the coupling. Our own scripts extrapolate the first in plane waves and k-points, interpolate them onto the crystal's denser bands, and add the coupling's effect.", "caveats": ["No parameter was fitted to measurement, but r²SCAN is G₀W₀'s usual start here because it came nearest to measured gaps in tests, which may have included this crystal."]}, "notes": ["G₀W₀ from r²SCAN, by the DFT code, on the structure that r²SCAN relaxed in the DFT code, with the screening's full dependence on frequency and without phonons. Each band edge is then moved as spin–orbit coupling moves it in r²SCAN."], "values": {"band_gap_by_G₀W₀_plus_r²SCAN's_shift_by_spin–orbit_coupling_in_eV": 4.08, "least_direct_gap_by_G₀W₀_plus_r²SCAN's_shift_by_spin–orbit_coupling_in_eV": 4.08, "excess_of_the_least_direct_gap_over_the_band_gap_by_G₀W₀_plus_r²SCAN's_shift_by_spin–orbit_coupling_in_eV": 0}, "structure": {"cell": {"a": 7.775, "b": 6.856, "c": 6.403}, "sites": [["Li", "4b", 0.2462, 0.1703, 0], ["Cd", "2a", 0, 0.3513, 0.4987], ["Ge", "2a", 0, 0.6738, 1.001], ["S", "2a", 0, 0.365, 0.8981], ["S", "2a", 0, 0.6926, 0.3473], ["S", "4b", 0.2289, 0.8319, 0.8797]], "relaxed_in": "r²SCAN", "starting_structure": "a measured one from the Crystallography Open Database"}, "notes_on_the_results": {"notes": ["Band gap in G₀W₀, with spin–orbit coupling: 4.08 eV, direct, at Γ. Without the coupling the band gap is 4.09 eV. The steps and the error that follow are of that gap.", "In r²SCAN, G₀W₀'s two edge states lie 2.83 eV apart. With bare exact exchange in place of r²SCAN's exchange and correlation they would lie 9.7 eV apart, so screening takes back 5.6 eV. The quasiparticles' weights Z are 0.77 at the top and 0.81 at the bottom.", "Convergence: 16 k-points, with the screening and the empty bands cut off at 100 eV, give an unconverged 4.01 eV. Extrapolating the mesh, from 8 and 16 points, changes that by +0.01 eV. Extrapolating the basis, by runs with harder PAW files and cutoffs of up to 260 eV on a coarser mesh, and by a remainder that is fitted to higher cutoffs in small cells, changes it by +0.07 eV. The numerical error is about ±0.05 eV, mostly from the basis."], "on_the_method": {"caveats": ["The numerical error is about ±0.05 eV, mostly from the basis."], "uncertainty_of_the_calculation": {"band gap": "0.05 eV"}}}, "run_times": {"this_calculation": ["G₀W₀@r²SCAN quasiparticle energies with their ground state, 4 runs (16 atoms): from 11 s (2 k-points, 839 bands, 100 eV screening cutoff) to 61 s (2 k-points, 1,707 bands, 165 eV screening cutoff) on 4 vCPUs (AMD EPYC), summing to 2.6 min.", "G₀W₀@r²SCAN quasiparticle energies with their ground state, 2 runs (16 atoms): 31 s (16 k-points, 839 bands, 100 eV screening cutoff) and 47 s (2 k-points, 3,313 bands, 260 eV screening cutoff) on 16 vCPUs (AMD EPYC).", "r²SCAN single point with band energies (16 atoms, 36 k-points, bands at 2 k-points): 18 s on 4 vCPUs (Intel Xeon).", "r²SCAN+SOC single point with band energies (16 atoms, 36 k-points, with a search for the band edges over many further k-points): 13 s on 16 vCPUs (AMD EPYC).", "Together these used 36 vCPU-minutes."]}}